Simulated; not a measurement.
{"formula": "SrPt3Rh4O12", "space_group": "Im-3", "property": "plasma frequency and Fermi velocity", "method": {"name": "r²SCAN", "program": "The DFT code and BoltzTraP2 26.3.1", "known_error": "In our tests on 28 metals, its plasma frequencies missed the measured ones by 13% in the median and were mostly too high, most of all in the magnets Fe and FeSn, at 1.7 and 2.6 times the measured."}, "notes": ["BoltzTraP2 interpolated the bands from 347 irreducible k-points. The sums over the Fermi surface are at 300 K, without spin–orbit coupling. The plasma frequency is Drude's, unscreened. All electrons are taken to have one mean free path λ, which isn't calculated. Correlations that make electrons heavier are left out.", "These are the figures of the magnetic order that is given, and can change much with that order.", "The remaining notes are on the crystal's structure and ground state.", "Without a U, r²SCAN can turn an insulating oxide or halide with moments into a metal.", "r²SCAN can give a metal moments that are too large, or that the real one lacks, and can choose the wrong order."], "values": {"plasma_frequency_eV": 1.14, "rms_fermi_velocity_1e5_m_per_s": 1.47, "resistivity_times_mean_free_path_1e-16_ohm_m2": 60.2, "spin_polarisation_of_current_percent": 27}, "structure": {"cell": {"a": 7.598}, "sites": [["Sr", "2a", 0, 0, 0], ["Pt", "6b", 0, 0.5, 0.5], ["Rh", "8c", 0.25, 0.25, 0.25], ["O", "24g", 0, 0.1736, 0.3096]], "relaxed_in": "r²SCAN", "starting_structure": "a calculated one from the Alexandria database"}, "ground_state": {"method": "r²SCAN", "program": "dft", "energy_above_hull_meV_per_atom": 41, "magnetic_order": "ferromagnetic"}, "notes_on_the_results": {"notes": ["The mean plasma frequency is 0.91 eV for the majority spin and 0.69 eV for the minority spin, which add in squares. In these sums the two spins have 0.16 and 0.10 states per eV and atom, with root-mean-square velocities of 1.48 and 1.44 × 10⁵ m/s. With one relaxation time, the current's spin polarisation is 27%, in favour of the majority spin."]}, "run_times": {"this_property": ["r²SCAN single point with band energies, 7 runs (20 atoms, 8×8×8 k-mesh, spin-polarised): from 19 s (bands at 24 k-points) to 2.1 min (bands at 320 k-points) on 16 vCPUs (Intel Xeon), summing to 7.9 min.", "BoltzTraP2, band interpolation and Boltzmann transport, 4 runs (20 atoms): from 5 s (16 bands, 24 irreducible k-points) to 7 s (17 bands, 347 irreducible k-points) on 4 vCPUs (AMD EPYC), summing to 22 s.", "Together these used 2.1 vCPU-hours."]}}